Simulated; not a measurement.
{"formula": "Y6CuS4", "space_group": "Cmcm", "property": "relaxed structure and formation energy", "method": {"name": "r²SCAN", "program": "dft", "known_error": "On compounds other than oxides and halides in our tests, it missed measured formation enthalpies by 0.06 eV per atom and volumes by 1.6% on average. Its competing phases and elements may have used any of our builds. Put on one zero, their energies agreed within 0.13 meV per atom in nine of ten, but about one magnetic run in fifty ended in another state."}, "notes": ["A learned potential took the relaxation's first steps, and DFT finished it. No distortion of lower symmetry was looked for, except any that an order of spins or orbitals brings, so the crystal may be unstable against one.", "The hull is built from a list of measured and predicted phases of these elements, in the same method. Most of those were relaxed by a learned potential and then loosely by DFT, which in a few left the potential's cell as it was.", "In our tests the cohesive energies of 22 transition metals missed by 0.4 eV per atom on average, and a compound carries its elements' errors in proportion.", "The states at the Fermi level are averaged over about 0.1 eV.", "A label such as Y1 counts that element's sites, in the structure's order.", "The formation energy is relative to hcp Y (ferromagnetic in r²SCAN, unlike the real metal; the moments lower that metal by about 40 meV per Y atom), fcc Cu and orthorhombic S₈.", "Our list of phases has no other structure of this formula, so none was compared."], "values": {"formation_energy_eV_per_atom": -1.713, "energy_above_hull_meV_per_atom": 0, "cohesive_energy_eV_per_atom": 5.39, "band_gap_eV": 0.0, "states_at_fermi_level_per_eV_per_atom": 0.5, "unenhanced_sommerfeld_coefficient_mJ_per_K2_per_mol_of_atoms": 1.19, "density_g_per_cm3": 4.81, "volume_Å3_per_atom": 22.74, "magnetic_order": "none", "dimensions_of_bonding": 3, "is_polar": false, "nearest_neighbours_Å": {"Y–S": 2.72, "Y–Cu": 2.89}, "neighbours": {"Y1": "6 S (2 at 2.72 and 4 at 2.75 Å) [YS₆ octahedron]", "Y2": "2 S at 2.77 Å and 2 Cu at 2.89 Å", "Y3": "5 S (2 at 2.73, 2 at 2.77 and 1 at 2.78 Å) and 1 Cu at 3.58 Å [YS₅ square pyramid]", "Y4": "3 S at 2.76 Å, 2 Cu at 2.95 Å and 1 Y at 3.43 Å", "Cu": "8 Y (2 at 2.89, 4 at 2.95 and 2 at 3.58 Å)", "S1 and S2": "6 Y at 2.72 to 2.78 Å"}, "shortest_distances_of_other_pairs_Å": {"Cu–Cu": 3.89}, "lowest_mixture_of_other_formulas": [{"formula": "Y7CuS5", "space_group": "Cmcm", "share_of_atoms": 0.886, "formation_energy_eV_per_atom": -1.797, "structure_is_from": "Alexandria"}, {"formula": "Y2CuS", "space_group": "Cmcm", "share_of_atoms": 0.091, "formation_energy_eV_per_atom": -1.278, "structure_is_from": "Alexandria"}, {"formula": "Y", "share_of_atoms": 0.023}], "energy_above_that_mixture_meV_per_atom": -4}, "structure": {"cell": {"a": 3.886, "b": 12.807, "c": 20.106}, "sites": [["Y", "4a", 0, 0, 0], ["Y", "4c", 0, 0.1727, 0.25], ["Y", "8f", 0, 0.2738, 0.5872], ["Y", "8f", 0, 0.449, 0.1646], ["Cu", "4c", 0, 0.8396, 0.25], ["S", "8f", 0, 0.0881, 0.1233], ["S", "8f", 0, 0.3607, 0.0394]], "relaxed_in": "r²SCAN", "before_relaxation": {"source": "a guess, made by putting other elements into another crystal's structure, and relaxing or resizing it with learned potentials", "space_group": "Cmcm", "cell": {"a": 3.881, "b": 12.852, "c": 20.137}, "sites": [["Y", "4a", 0, 0, 0], ["Y", "4c", 0, 0.1745, 0.25], ["Y", "8f", 0, 0.2717, 0.589], ["Y", "8f", 0, 0.4489, 0.1656], ["Cu", "4c", 0, 0.8408, 0.25], ["S", "8f", 0, 0.0889, 0.1232], ["S", "8f", 0, 0.3608, 0.0391]]}}, "notes_on_the_results": {"notes": ["Through its 2 to 6 S, each Y shares edges with 0 to 12 Y, and corners with 6 to 10 Y (Y–S–Y 86 to 179°). That count leaves out Cu.", "The relaxed crystal is itself among the listed phases, one built by analogy with a form of Y₆AgS₄.", "No lower state came from starting with parallel or opposed spins."]}, "run_times": {"relaxation_and_ground_state": ["The learned potential PET-MAD, first guess at the structure, which DFT may not use (22 atoms): 14 s on 4 vCPUs (AMD EPYC).", "r²SCAN single point (22 atoms, 24 k-points, spin-polarised): 46 s on 4 vCPUs (AMD EPYC).", "r²SCAN single point, 11 runs: from 9 s (22 atoms, 96 k-points, light settings) to 1.7 min (44 atoms, 48 k-points, spin-polarised, light settings) on 16 vCPUs (AMD EPYC), summing to 6.7 min.", "r²SCAN relaxation (22 atoms, 80 k-points, 5 steps): 35 s on 16 vCPUs (AMD EPYC).", "r²SCAN single point with band energies (22 atoms, 90 k-points, bands at 112 k-points): 31 s on 16 vCPUs (AMD EPYC).", "Together these used 2.1 vCPU-hours."]}}